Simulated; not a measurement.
{"formula": "Ba2IrGa", "space_group": "R3m", "property": "one free layer's structure and bands, and the energy to peel it off the crystal", "method": {"name": "r²SCAN+rVV10", "program": "dft", "known_error": "In our tests its exfoliation energies lay within the wide scatter of measurements for three crystals and 35% under the one measurement for a fourth, and of gapless layers only graphene has been compared, whose work function it put 0.3 eV too low."}, "notes": ["Those differ slightly, which adds to the error of any difference between the runs, and can by itself fail a check.", "The layer's values leave out spin–orbit coupling.", "The layer was relaxed with about 14 Å of vacuum between its images, keeping its symmetry, and wasn't tested for distortions or unstable vibrations. Its cell is converged to about 0.3% by its stress, with any steps made between relaxations in fixed cells.", "The space group and the ground state are the bulk crystal's, as are the sizes of the errors in the later notes, though their warnings about the method hold for the layer too."], "caution": "Some of these results are doubtful; see the notes after them.", "values": {"exfoliation_energy_meV_per_Å2": 33.0, "exfoliation_energy_meV_per_atom": 137, "layer_band_gap_eV": 0.0, "layer_states_at_fermi_level_per_eV_per_atom": 0.85, "layer_work_function_eV": 2.49, "layer_magnetic_order": "none", "layer_thickness_between_outermost_nuclei_Å": 4.13, "layer_strain_when_freed_percent": 1.4, "layer_spacing_in_the_crystal_Å": 8.71, "shortest_contact_between_layers_Å": 5.05}, "structure": {"free_layer": {"layer_group_in_its_standard_setting": "p-6m2", "cell": {"a": 4.442, "b": 4.442, "gamma": 120.0}, "columns": ["element", "x", "y", "height_Å"], "atoms": [["Ba", 0.0, 0.0, -2.065], ["Ba", 0.0, 0.0, 2.065], ["Ir", 0.3333, 0.6667, 0.0], ["Ga", 0.6667, 0.3333, 0.0]], "relaxed_in": "r²SCAN+rVV10"}, "bulk_crystal": {"cell": {"a": 4.382, "c": 26.139}, "sites": [["Ba", "3a", 0, 0, 0], ["Ba", "3a", 0, 0, 0.1659], ["Ir", "3a", 0, 0, 0.4161], ["Ga", "3a", 0, 0, 0.7497]], "relaxed_in": "r²SCAN+rVV10", "starting_structure": "a calculated one from the Open Quantum Materials Database"}}, "ground_state": {"method": "r²SCAN+rVV10", "program": "dft", "energy_above_hull_meV_per_atom": 0, "magnetic_order": "ferromagnetic", "kind_of_order_is_decided_in_this_method": false}, "notes_on_the_results": {"notes": ["The crystal's moments died in the free layer, and its values are without them. A run can lose moments even where they would lower its energy, so the layer may still be magnetic.", "The shortest contact between the crystal's layers is Ba–Ba, which may be partly a chemical bond, unlike those in the van der Waals crystals of our tests.", "The remaining notes are on the crystal's structure and ground state.", "The magnetic order is undecided, since no order with opposed spins was tried. DFT often gives a metal weak moments that the real one lacks, so this one's may not be real.", "The moments vanish in a run with spin–orbit coupling, so the magnetic order that is given may exist only without it."]}, "run_times": {"this_property": ["r²SCAN+rVV10 single point, 2 runs (4 atoms, 1,352 k-points, spin-polarised): 68 to 84 s each on 16 vCPUs (AMD EPYC).", "r²SCAN+rVV10 single point, 4 runs (4 atoms, 169 k-points, cell with vacuum): from 18 s to 83 s (spin-polarised) on 4 vCPUs (AMD EPYC), summing to 4.1 min.", "r²SCAN+rVV10 relaxation in a fixed cell, 3 runs (4 atoms, 169 k-points, cell with vacuum, 4 steps): 57 to 70 s each on 4 vCPUs (AMD EPYC), summing to 3.2 min.", "r²SCAN+rVV10 single point with band energies (4 atoms, 169 k-points, bands at 92 k-points, cell with vacuum): 42 s on 4 vCPUs (AMD EPYC).", "Together these used 72 vCPU-minutes."]}}